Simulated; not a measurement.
{"formula": "CsH3P2O6", "space_group": "P-1", "property": "band gap under pressure", "method": {"name": "r²SCAN, from cells of slightly less and more volume with the shape and atoms relaxed, at 0 K", "program": "dft", "known_error": "In our tests of r²SCAN on nine mostly stiff crystals without moments, the gap's dE/d ln V was on average 1.0 eV from the measured one and its dE/dP 7 meV per GPa, though a soft crystal's error per GPa can be many times that."}, "notes": ["The remaining notes are on the crystal's structure and ground state.", "The gap in r²SCAN is typically 20 to 30% too narrow, by our tests."], "values": {"gap_slope_with_pressure_meV_per_GPa": 173, "gap_slope_with_log_volume_eV": -3.4, "least_direct_gap_slope_with_log_volume_eV": -3.62, "hydrostatic_bulk_modulus_GPa": 19.6}, "structure": {"cell": {"a": 7.468, "b": 7.588, "c": 7.822, "alpha": 88.66, "beta": 64.75, "gamma": 61.62}, "sites": [["Cs", "2i", 0.0403, 0.3026, 0.2704], ["H", "2i", 0.0901, 0.7945, 0.2584], ["H", "2i", 0.3841, 0.2107, 0.8257], ["H", "2i", 0.4585, 0.7097, 0.6775], ["P", "2i", 0.3482, 0.0323, 0.6356], ["P", "2i", 0.4552, 0.5712, 0.1435], ["O", "2i", 0.1384, 0.2105, 0.6382], ["O", "2i", 0.2398, 0.7944, 0.1977], ["O", "2i", 0.3446, 0.41, 0.876], ["O", "2i", 0.3353, 0.8346, 0.6458], ["O", "2i", 0.3828, 0.4503, 0.2873], ["O", "2i", 0.4002, 0.0672, 0.8009]], "relaxed_in": "r²SCAN", "starting_structure": "a calculated one from the Materials Project"}, "ground_state": {"method": "r²SCAN", "program": "dft", "energy_above_hull_meV_per_atom": 38, "band_gap_eV": 6.37, "magnetic_order": "none"}, "notes_on_the_results": {"notes": ["With 2% less and more volume (steps of 0.02 in ln V), and the shape and atoms relaxed, the pressure changes by +0.41 and −0.37 GPa, which is a bulk modulus of 19.6 GPa. Each 1% of volume changes a by 0.28%, b by 0.23% and c by 0.57%, and the angles too.", "The r²SCAN gap changes by +66 meV when squeezed and by −70 meV when stretched, so dE/d ln V is −3.40 eV and dE/dP is 173.1 meV per GPa.", "The least direct gap changes by +71 meV when squeezed and by −74 meV when stretched, so its dE/d ln V is −3.62 eV and its dE/dP is 184.4 meV per GPa."]}, "run_times": {"this_property": ["r²SCAN relaxation in a fixed cell, 11 runs (24 atoms, 5×5×5 k-mesh): from 29 s (4 steps) to 59 s (7 steps) on 16 vCPUs, summing to 7.1 min.", "r²SCAN single point with band energies, 3 runs (24 atoms, 3×3×3 k-mesh): from 6 s (bands at 37 k-points) to 16 s (bands at 80 k-points) on 16 vCPUs (AMD EPYC), summing to 32 s.", "Together these used 2.0 vCPU-hours."]}}